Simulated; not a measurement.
{"formula": "RbNa2Au3As2", "space_group": "R-3m", "property": "lattice thermal conductivity", "of": {"temperature_K": 300}, "method": {"name": "the phonons' Boltzmann equation with three-phonon, four-phonon and isotope scattering, and wave-like tunnelling between branches, on forces from r²SCAN+rVV10", "program": "The DFT code, phono3py 4.13 and FourPhonon 1.3, with our own scripts for the force constants", "known_error": "In our test of r²SCAN near 300 K on 7 crystals with such strongly damped phonons, it was typically a factor of 1.4 from the measured value, and mostly too low."}, "notes": ["The crystal is taken as perfectly ordered, and any mixing of its elements on one kind of site, as in a solid solution, would usually lower the conductivity, and greatly if their masses differ widely.", "The conductivity is a mean over directions, for the perfect lattice as it is at 0 K, whether or not that survives to this temperature.", "The force constants were fitted to the forces in 108 randomly displaced supercells, with Born charges found by perturbation theory with r²SCAN.", "The strongest bonds set the cubic forces' share, which says little of a loosely held atom.", "The carriers' medians are weighted by the heat that each mode carries, and that of the free path needn't be the product of the other two. These medians follow whichever modes still carry the heat, so more scattering can raise them.", "Branches are counted from the lowest at each wavevector.", "The phonons' mesh has 1,521 wavevectors, and a listed mode's share of the heat is that of all its equivalent wavevectors together. The modes nearest Γ also stand for the longer waves that the mesh misses, so their shares, and those of the lowest frequencies, depend on the mesh. The four-phonon rates are sampled at random, so the lifetime and share of a mode that is scattered mostly that way can be far off.", "Tunnelling between branches is in the conductivity, and is left out of the shares of the heat and of the medians.", "Wavevectors q are in the reciprocal axes of the conventional cell.", "The values leave out spin–orbit coupling.", "The remaining notes are on the crystal's structure and ground state.", "The ground state's two gaps alone don't show whether spin–orbit coupling has inverted the bands.", "With spin–orbit coupling a gap in r²SCAN+rVV10 is usually too narrow, unless the bands are inverted, so it needn't be nearer the real one than the gap without."], "caution": "Some of these results are doubtful; see the notes after them.", "structure": {"cell": {"a": 5.815, "c": 19.708}, "sites": [["Rb", "3a", 0, 0, 0], ["Na", "6c", 0, 0, 0.417], ["Au", "9d", 0.5, 0, 0.5], ["As", "6c", 0, 0, 0.2623]], "relaxed_in": "r²SCAN+rVV10", "starting_structure": "a calculated one, made by putting other elements into a structure from the Materials Project or the Crystallography Open Database and relaxing it with the learned potential PET-OMat"}, "values": {"conductivity_W_per_m_K": 0.62, "conductivity_by_axis_W_per_m_K": {"a": 0.64, "b": 0.64, "c": 0.59}, "isotopically_pure_conductivity_W_per_m_K": 0.62, "conductivity_in_100_nm_grains_W_per_m_K": 0.54, "conductivity_by_axis_within_one_100_nm_grain_W_per_m_K": {"a": 0.57, "b": 0.57, "c": 0.47}, "frequency_below_which_heat_is_carried_in_100_nm_grains_cm-1": {"50%": 29, "90%": 97}, "percent_of_heat_by_the_lowest_three_branches_in_100_nm_grains": 65, "lattice_thermal_diffusivity_mm2_per_s": 0.37, "isochoric_heat_capacity_MJ_per_m3_K": 1.68, "heat_carriers": {"median_free_path_nm": 7.8, "median_speed_km_per_s": 1.3, "median_lifetime_ps": 6.2, "percent_of_heat_capacity_that_carries_half_the_heat": 1.2}, "frequency_below_which_heat_is_carried_cm-1": {"50%": 26, "90%": 77}, "percent_of_heat_by_frequency_cm-1": {"0 to 20": 33, "20 to 40": 39, "40 to 60": 13, "60 to 80": 6, "80 to 100": 1, "100 to 120": 2, "120 to 140": 2, "over 140": 5}, "percent_of_heat_by_branch": {"1": 20, "2": 29, "3": 21, "4": 9, "5": 1, "6": 5, "7 to 24": 15}, "modes_that_carry_the_most_heat": [{"branch": 2, "at": "q = (1/13, 0, 0)", "equivalent_wavevectors": 6, "frequency_cm-1": 9, "speed_km_per_s": 1.7, "lifetime_ps": 58, "percent_of_heat": 4.8}, {"branch": 3, "at": "q = (1/13, 0, 0)", "equivalent_wavevectors": 6, "frequency_cm-1": 14, "speed_km_per_s": 2.7, "lifetime_ps": 22, "percent_of_heat": 4.5}, {"branch": 3, "at": "q = (1/13, 0, 1/3)", "equivalent_wavevectors": 6, "frequency_cm-1": 21, "speed_km_per_s": 2.5, "lifetime_ps": 22, "percent_of_heat": 3.7}, {"branch": 3, "at": "q = (0, 1/13, 1/3)", "equivalent_wavevectors": 6, "frequency_cm-1": 22, "speed_km_per_s": 2.6, "lifetime_ps": 12, "percent_of_heat": 2.0}, {"branch": 3, "at": "q = (0, 0, 1/3)", "equivalent_wavevectors": 2, "frequency_cm-1": 16, "speed_km_per_s": 2.7, "lifetime_ps": 24, "percent_of_heat": 2.0}, {"branch": 1, "at": "q = (0, 0, 1/3)", "equivalent_wavevectors": 2, "frequency_cm-1": 10, "speed_km_per_s": 1.6, "lifetime_ps": 53, "percent_of_heat": 1.7}, {"branch": 2, "at": "q = (0, 0, 1/3)", "equivalent_wavevectors": 2, "frequency_cm-1": 10, "speed_km_per_s": 1.6, "lifetime_ps": 53, "percent_of_heat": 1.7}, {"branch": 1, "at": "q = (1/13, 0, 0)", "equivalent_wavevectors": 6, "frequency_cm-1": 7, "speed_km_per_s": 1.4, "lifetime_ps": 30, "percent_of_heat": 1.5}], "heat_capacity_weighted_anharmonic_linewidth_percent_of_frequency": 6.2, "cubic_forces_at_classical_thermal_displacements_percent_of_harmonic": 25, "four_phonon_percent_of_heat_carrying_phonons_scattering": 20, "tunnelling_percent_of_conductivity": 18}, "ground_state": {"method": "r²SCAN+rVV10", "program": "dft", "energy_above_hull_meV_per_atom": 0, "magnetic_order": "none"}, "notes_on_the_results": {"notes": ["The conductivity would be 24% higher without four-phonon scattering, and unchanged in the relaxation-time approximation.", "Our own correction for the longest sound waves, which phono3py's mesh samples poorly, gives 9% of the conductivity.", "The grains' walls are taken to scatter every phonon. The conductivity in grains includes 0.11 W/(m K) of tunnelling, which was calculated again with the walls' scattering added to the modes' widths. The values by axis within one grain include tunnelling.", "Tunnelling isn't calculated again for the mean values without four-phonon scattering and with one isotope of each element, but is held at 0.11 W/(m K).", "By the fitted force constants, the lowest optical mode at Γ is 31 cm⁻¹, moving the atoms mostly perpendicular to c, with 100% of its kinetic energy on Au; and the lowest mode of the waves that double the cell, at q = (1/2, 0, 1/2), is 24 cm⁻¹, moving the atoms mostly perpendicular to c, with 86% of its kinetic energy on Au and 11% on As. Under 40 cm⁻¹ the fit can be off by tens of cm⁻¹, and can hide a weak instability. A mode can be low because its atoms are heavy, so these shares needn't show which atom is held most loosely.", "At 300 K its phonons are strongly damped. Heat then also shifts their frequencies, which is left out, and can change the value by a third or more.", "A separate calculation of its harmonic spectrum, by frozen waves, found no imaginary mode at its own wavevectors.", "The remaining notes are on the crystal's structure and ground state.", "In r²SCAN+rVV10, a gap as narrow as this crystal's is often half the real one, or less."]}, "run_times": {"this_property": ["Drawing of randomly displaced supercells: 1 s on 4 vCPUs (AMD EPYC).", "r²SCAN+rVV10 single point, 112 runs: from 20 s (24 atoms, 45 k-points) to 87 s (40 atoms, 4×4×4 k-mesh) on 16 vCPUs (Intel Xeon), summing to 72 min.", "r²SCAN DFPT permittivity and Born charges with their ground state (8 atoms, 200 k-points, 1,350-point k-mesh for the density and further k-points of its own for the field's response): 83 s on 16 vCPUs (Intel Xeon).", "phono3py and FourPhonon, phonon Boltzmann transport with three-phonon scattering and randomly sampled four-phonon processes, after a fit of force constants to given forces (8 atoms, 1,521 three-phonon q-points): 3.2 min on 16 vCPUs (Intel Xeon).", "Together these used 20 vCPU-hours."]}}